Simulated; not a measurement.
{"formula": "AgNi2TeO6", "space_group": "P1", "property": "orbital make-up of the electronic states", "method": {"name": "r²SCAN+U (U = 2.4 eV on Ni), with Löwdin's projections of the states", "program": "our DFT code", "known_error": "In our tests on eleven compounds of Cr to Ni, VASP's U, which acts on other orbitals than our DFT code's, gave the d states 1 to 9 points more of the valence edge, in one made the lowest empty state another band's, and moved the d states' centre up by up to 0.4 eV and the anion's p down by up to 0.6 in the five where those were compared, while another choice of orbitals often changes a share by 10 to 60% of itself."}, "notes": ["Our DFT code projects the states on free atoms' orbitals, made orthogonal by Löwdin's method, and our own script averages over energy, so counts and shares are approximate.", "A shell's centre is the mean energy of the middle 80% of its filled states, over all its element's atoms, and its marks are the means around their 10% and 90% points. Its count includes its share of the bonds, so a formally empty shell has one too.", "What a shell has below the lowest energy that is counted, as in the 2s bands of N, O and F, is left out, so its count can be short.", "Energies are from the valence-band top, and states are counted down to −12 eV, or −17 for Te 5s. A shell may have gaps between its marks, so its centre is a mean and needn't be a level. Weight in a distant band can pull a mark far out, and the centre too.", "The U lowers the filled states of the shell that it acts on and raises the empty ones, so these figures depend on its size.", "The shares of the highest filled and the lowest empty state are means over any states that are degenerate with them. Those within 0.3 eV can differ, since a flatter band nearby can outweigh that state.", "The rest of the states lies in shells that aren't named, such as most elements' outer s, or in no orbital, as between the atoms. Most metals' empty p shells aren't projected on, so their neighbours' counts and shares take in part of that weight.", "These states are calculated without spin–orbit coupling, which would split Te 5p.", "The remaining notes are on the crystal's structure and ground state.", "r²SCAN+U can choose the wrong magnetic order, or give one to a crystal that really has none."], "caution": "The crystal's structure or ground state is in some doubt; see the notes after the results.", "structure": {"cell": {"a": 5.133, "b": 5.263, "c": 5.537, "alpha": 63.52, "beta": 89.52, "gamma": 61.17}, "sites": [["Ag", "1a", 0, 0, 0], ["Ni", "1a", 0.2056, 0.5874, 0.6055], ["Ni", "1a", 0.7228, 0.5579, 0.1406], ["Te", "1a", 0.5159, 0.9694, 0.5422], ["O", "1a", 0.1336, 0.0868, 0.3385], ["O", "1a", 0.3249, 0.1036, 0.8081], ["O", "1a", 0.46, 0.4032, 0.359], ["O", "1a", 0.5602, 0.5457, 0.7997], ["O", "1a", 0.7863, 0.7805, 0.3402], ["O", "1a", 0.9066, 0.7612, 0.8135]], "relaxed_in": "r²SCAN+U (U = 2.4 eV on Ni)", "starting_structure": "a calculated one from the Alexandria database"}, "values": {"filled_shells": {"Ag 4d": {"electrons_per_atom": 9.5, "centre_eV": -2.93, "lower_mark_eV": -5.2, "upper_mark_eV": -0.9}, "Ni 3d": {"electrons_per_atom": 8.2, "centre_eV": -3.11, "lower_mark_eV": -5.6, "upper_mark_eV": -1.3}, "Te 5s": {"electrons_per_atom": 0.7, "centre_eV": -10.37, "lower_mark_eV": -10.6, "upper_mark_eV": -6.9}, "Te 5p": {"electrons_per_atom": 1.3, "centre_eV": -6.23, "lower_mark_eV": -7.1, "upper_mark_eV": -2.9}, "O 2p": {"electrons_per_atom": 5.1, "centre_eV": -3.57, "lower_mark_eV": -6.6, "upper_mark_eV": -1.0}}, "shares_within_0.3_eV_of_the_valence_band_top_percent": {"O 2p": 59, "Ag 4d": 29, "Ni 3d": 9, "the rest": 3}, "shares_within_0.3_eV_of_the_conduction_band_bottom_percent": {"O 2p": 51, "Ag 4d": 41, "Ni 3d": 4, "Te 5p": 1, "the rest": 4}, "shares_of_the_highest_filled_state_percent": {"O 2p": 65, "Ag 4d": 24, "Ni 3d": 8, "the rest": 2}, "shares_of_the_lowest_empty_state_percent": {"O 2p": 46, "Ag 4d": 45, "Ni 3d": 2, "Te 5p": 1, "the rest": 5}, "other_spins_edge_below_the_valence_band_top_eV": 0.25, "other_spins_edge_above_the_conduction_band_bottom_eV": 1.46, "top_and_bottom_have_opposite_spins": false}, "ground_state": {"method": "r²SCAN+U", "program": "our DFT code", "energy_above_hull_meV_per_atom": 44, "magnetic_order": "ferrimagnetic"}, "notes_on_the_results": {"notes": ["The remaining notes are on the crystal's structure and ground state.", "The crystal's relaxation began in space group R3 with 10 atoms in the primitive cell, and didn't keep that symmetry.", "The electrons with a U may settle in several states, and this is the lowest that a search found in this cell.", "The crystal has moments on Ag, which has no U, and in our tests on such compounds so narrow a gap in r²SCAN+U was typically a seventh of HSE06's."]}, "run_times": {"this_property": ["Our DFT code, r²SCAN+U single point with density of states (20 atoms, 144 k-points, 770-point k-mesh for the density of states, spin-polarised): 6.0 min on 16 vCPUs (AMD EPYC)."]}}